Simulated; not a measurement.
{"material": "P-3m1 PtSe₂(0001) on F-43m SiGe(110)", "family": "metals on semiconductors and insulators", "design": {"substrate": "SiGe", "film": "PtSe2", "fit": 1}, "method": "One abrupt interface between two stoichiometric slabs in vacuum, at 0 K, with the film strained to the substrate. Indices are on the axes of each space group's standard setting. Each crystal was relaxed beforehand in r²SCAN+rVV10 in VASP. The learned potential PET-MAD ranked its faces and endings, and with D3 chose the arrangement, and but for magnetic metals and some other magnets set the film's thinning and inner displacements and each slab's far face, which DFT holds as they are. r²SCAN+rVV10 in our DFT code (PAW, 480 eV, dipole correction) relaxed up to 6 Å on each side of the interface, and the same atoms of each slab alone, for up to three pairs of endings. The values are those of the pair with the highest work of separation less the cost of its two cuts, which is the potential's less what the bare slabs gain in DFT. Band edges are those of the unstrained bulk crystals in HSE06, plus any spin–orbit shift from r²SCAN in VASP, lined up by the atoms' potentials in each slab's middle, and followed to the interface along any field there.", "check_against_measurements": {"summary": "The barriers were compared with published measurements on 249 pairs, whatever face was measured and with a pair's two barriers related by its measured gap, and were 0.45 eV off for electrons and 0.53 for holes (root mean square), with the largest misses on wide gaps. Their differences between two substrates under one metal beat predicting none, though for electrons only narrowly without the gaps of over 5 eV, but those between two metals on one substrate didn't: they were 0.44 eV off against 0.38, though 70% of those measured at 0.2 eV or more had the right sign. The works were compared with those of 62 pairs, mostly from liquid drops on ceramics or glass and then raised by 28% (the median by which the solid metals' calculated surface energies exceed their liquids' measured surface tensions), and were 0.76 J/m² too high on average, most of all on nitrides, SiC and diamond, and their differences were worse than predicting none (1.04 against 0.54 J/m²). The dipole is unchecked. Where two metals' barriers were calculated to differ by 0.65 eV or more, the measured difference was typically a third of that, so a ranking of metals is the calculation's, and may not hold in real contacts. The 25 electron barriers that were calculated at 0.6 eV or less, with 1.5 eV or more for holes, were 0.5 eV too low on average. About a fifth of the library was added after this comparison: most of its magnets, ordered alloys and semimetals, every crystal of over 24 atoms, and those with Pr, Nd or a noble gas. Eleven electron barriers with those metals, seven of them Cr's, were then 0.77 eV off, or 0.43 without Cr on BN, which was 2.2 eV too low. Three more were stopped unfinished.", "properties": {"electron barrier": {"bar": "missed, with an error in a change of substrate of 0.63 eV, against a bar of 0.40 and 1.31 for predicting no change", "least_change_taken_as_resolved": "0.65 eV"}, "hole barrier": {"bar": "missed, with an error in a change of substrate of 0.80 eV, against a bar of 0.40 and 1.71 for predicting no change", "least_change_taken_as_resolved": "0.8 eV"}}, "failed": {"a barrier's change between two metals on one substrate": "an error of 0.44 eV, against a bar of 0.40 and 0.38 for predicting no change", "work of separation": "an error in a change of 1.04 J/m², against a bar of 0.45 and 0.54 for predicting no change"}}, "known_limit": "Against measurements of liquid metals on crystals with a gap, this method's works of separation did worse than predicting no change. They are those of ideal, clean faces, and can be many times the measured ones, above all on diamond, SiC and nitrides. Our DFT code often warns that a k-mesh, which is shifted off Γ, lacks the crystal's symmetry. For 107 bulk crystals with that warning, the HSE06 gaps were within 0.1 eV of VASP's. Its effect on the slabs is untested. A slab of diamond, Si, Ge or a Si–Ge alloy has its far face, away from the interface, capped with hydrogen, which the counts of atoms include.", "warnings": ["Nothing tests whether the two crystals would react, or whether this interface could be grown. Other faces, endings or oxygen contents can give very different values."], "caution": "Some of these results are doubtful; see the notes after them.", "substrate": {"formula": "SiGe", "space_group": "F-43m", "lattice_lengths_A": [5.53, 5.53, 5.53], "face": "(110)", "cells_in_the_ending": 1, "outer_planes_before_relaxing": "SiGe, SiGe at 2.0 Å", "hse06_gap_eV": 1.01, "r2scan_rvv10_gap_without_spin_orbit_coupling_eV": 0.72, "spin_orbit_coupling_included": true, "bare_ionisation_energy_eV": 5.16, "bare_electron_affinity_eV": 4.15}, "film": {"formula": "PtSe2", "space_group": "P-3m1", "lattice_lengths_A": [3.73, 3.73, 5.346], "face": "(0001)", "cells_in_the_ending": 1, "outer_planes_before_relaxing": "Se, Pt at 1.3 Å, Se at 2.6 Å", "note": "The lattice lengths are the unstrained crystal's, and the bare levels the strained film's.", "bare_work_function_eV": 4.93}, "fit": "11 cells of PtSe₂(0001) on 6 of SiGe(110), with [5-4-10] along [1-1-1], in 129.8 Å² and 255 atoms; the film is strained by +2.2% and −4.2% in the plane and +1.9% along its normal", "values": {"electron_barrier_eV": 0.62, "hole_barrier_eV": 0.39, "work_of_separation_J_per_m2": 0.58, "shortest_distance_across_A": 2.4, "interface_dipole_eV": 0.15}, "standard_errors": {}, "definitions": {"electron_barrier_eV": "The substrate's conduction edge less the Fermi level.", "hole_barrier_eV": "The Fermi level less the substrate's valence edge.", "work_of_separation_J_per_m2": "The energy to part the interface into two relaxed slabs, with the film still strained.", "shortest_distance_across_A": "The shortest distance between an atom of the substrate and one of the film.", "interface_dipole_eV": "How far joining raises the film's levels against the substrate's, from where a common vacuum level puts them."}, "search": ["the learned potential PET-MAD, with D3's dispersion, relaxed 32 placings, and has a work of separation of 0.66 J/m² for this one", "SiGe ends, before relaxing and in one cell of its face, in SiGe, SiGe at 2.0 Å", "PtSe₂ ends, before relaxing and in one cell of its face, in Se, Pt at 1.3 Å, Se at 2.6 Å"], "other_endings": [], "bonding": "shortest distance across 2.40 Å (Se–Si, the film's atom first); contacts within 1.17 times their covalent radii and 0.7 Å of both atoms' shortest: Se–Si 3.9 per nm² at 2.40–2.48 Å, Se–Ge 3.1 per nm² at 2.47–2.66 Å", "structure": {"cell_A": [[7.821, 5.53, 0.0], [-7.821, 11.061, 0.0], [0.0, 0.0, 51.84]], "symbols": "Ge Si Ge Si Ge Si Ge Si Ge Si Ge Si Ge Si Ge Si Ge Si Ge Si Ge Si Ge Si H H Ge Si Ge Si Ge Si Ge Si Ge Si Ge Si Ge Si Ge Si Ge Si Ge Si Ge Si Ge Si H H Ge Si Ge Si Ge Si Ge Si Ge Si Ge Si Ge Si Ge Si Ge Si Ge Si Ge Si Ge Si H H Ge Si Ge Si Ge Si Ge Si Ge Si Ge Si Ge Si Ge Si Ge Si Ge Si Ge Si Ge Si H H Ge Si Ge Si Ge Si Ge Si Ge Si Ge Si Ge Si Ge Si Ge Si Ge Si Ge Si Ge Si H H Ge Si Ge Si Ge Si Ge Si Ge Si Ge Si Ge Si Ge Si Ge Si Ge Si Ge Si Ge Si H H Se Pt Se Se Pt Se Se Pt Se Se Pt Se Se Pt Se Se Pt Se Se Pt Se Se Pt Se Se Pt Se Se Pt Se Se Pt Se Se Pt Se Se Pt Se Se Pt Se Se Pt Se Se Pt Se Se Pt Se Se Pt Se Se Pt Se Se Pt Se Se Pt Se Se Pt Se Se Pt Se Se Pt Se Se Pt Se Se Pt Se Se Pt Se Se Pt Se Se Pt Se Se Pt Se Se Pt Se Se Pt Se Se Pt Se", "substrate_atoms": 156, "positions_from_the_learned_potential_A": [[-1.95, 8.28, 8.01], [0.01, 6.93, 7.99], [-3.9, 5.53, 9.93], [-1.95, 9.68, 9.93], [-1.95, 8.3, 11.88], [-3.91, 6.91, 11.88], [3.91, 11.06, 13.84], [-1.96, 9.68, 13.84], [-1.96, 8.3, 15.79], [-3.91, 6.91, 15.79], [-3.91, 11.06, 17.75], [-1.96, 9.68, 17.75], [-1.96, 8.3, 19.7], [-3.91, 6.91, 19.7], [3.91, 11.06, 21.66], [-1.96, 9.68, 21.66], [-1.96, 8.3, 23.61], [-3.91, 6.91, 23.61], [3.85, 11.1, 25.64], [-1.95, 9.62, 25.63], [-2.0, 8.24, 27.64], [-3.95, 6.85, 27.73], [3.94, 10.62, 29.48], [-2.02, 9.72, 29.52], [-1.95, 9.17, 6.75], [0.01, 6.05, 6.78], [-1.95, 13.81, 8.01], [0.01, 12.46, 7.99], [-3.9, 11.06, 9.93], [5.87, 4.15, 9.93], [-1.95, 13.83, 11.88], [-3.91, 12.44, 11.88], [-3.91, 11.06, 13.84], [-1.96, 15.21, 13.84], [-1.96, 13.83, 15.79], [-3.91, 12.44, 15.79], [3.91, 5.53, 17.75], [-1.96, 15.21, 17.75], [-1.96, 13.83, 19.7], [-3.91, 12.44, 19.7], [-3.91, 11.06, 21.66], [-1.96, 15.21, 21.66], [-1.96, 13.83, 23.61], [-3.91, 12.44, 23.61], [-3.87, 11.03, 25.54], [5.88, 4.19, 25.54], [-1.91, 13.91, 27.52], [-3.82, 12.5, 27.43], [-3.78, 11.35, 29.47], [5.96, 4.35, 29.44], [-1.95, 14.7, 6.75], [0.01, 11.58, 6.78], [1.96, 2.75, 8.01], [-3.9, 12.46, 7.99], [-7.81, 11.06, 9.93], [1.96, 4.15, 9.93], [1.96, 2.77, 11.88], [0.0, 1.38, 11.88], [0.0, 0.0, 13.84], [1.96, 4.15, 13.84], [1.96, 2.77, 15.79], [0.0, 1.38, 15.79], [-0.0, 5.53, 17.75], [1.96, 4.15, 17.75], [1.96, 2.77, 19.7], [-0.0, 1.38, 19.7], [0.0, 0.0, 21.66], [1.96, 4.15, 21.66], [1.96, 2.77, 23.61], [-0.0, 1.38, 23.61], [-7.76, 11.0, 25.5], [1.94, 4.17, 25.54], [2.02, 2.73, 27.42], [0.03, 1.43, 27.33], [-0.03, 0.33, 29.39], [2.02, 4.01, 29.43], [1.96, 3.64, 6.75], [-3.9, 11.58, 6.78], [1.96, 8.28, 8.01], [3.92, 6.93, 7.99], [0.01, 5.53, 9.93], [1.96, 9.68, 9.93], [1.96, 8.3, 11.88], [0.0, 6.91, 11.88], [-0.0, 5.53, 13.84], [1.96, 9.68, 13.84], [1.96, 8.3, 15.79], [-0.0, 6.91, 15.79], [-0.0, 11.06, 17.75], [1.96, 9.68, 17.75], [1.96, 8.3, 19.7], [0.0, 6.91, 19.7], [-0.0, 5.53, 21.66], [1.96, 9.68, 21.66], [1.96, 8.3, 23.61], [0.0, 6.91, 23.61], [-0.03, 5.53, 25.57], [1.92, 9.66, 25.61], [1.87, 8.23, 27.58], [-0.07, 6.83, 27.58], [-0.07, 5.18, 29.34], [1.72, 9.71, 29.48], [1.96, 9.17, 6.75], [3.92, 6.05, 6.78], [1.96, 13.81, 8.01], [-3.9, 6.93, 7.99], [0.01, 11.06, 9.93], [-5.86, 9.68, 9.93], [-5.86, 8.3, 11.88], [0.0, 12.44, 11.88], [-0.0, 11.06, 13.84], [-5.87, 9.68, 13.84], [1.96, 13.83, 15.79], [-0.0, 12.44, 15.79], [-0.0, 16.59, 17.75], [-5.87, 9.68, 17.75], [1.96, 13.83, 19.7], [-0.0, 12.44, 19.7], [-0.0, 11.06, 21.66], [-5.87, 9.68, 21.66], [1.96, 13.83, 23.61], [-0.0, 12.44, 23.61], [-0.02, 11.06, 25.58], [-5.81, 9.61, 25.64], [-5.87, 8.33, 27.74], [-0.01, 12.5, 27.52], [-0.11, 11.21, 29.5], [-5.81, 10.12, 29.47], [-5.86, 9.17, 6.75], [-3.9, 6.05, 6.78], [5.87, 8.28, 8.01], [0.01, 1.4, 7.99], [3.92, 5.53, 9.93], [-1.95, 4.15, 9.93], [-1.95, 2.77, 11.88], [3.91, 6.91, 11.88], [3.91, 5.53, 13.84], [-1.96, 4.15, 13.84], [5.87, 8.3, 15.79], [3.91, 6.91, 15.79], [3.91, 11.06, 17.75], [-1.96, 4.15, 17.75], [5.87, 8.3, 19.7], [3.91, 6.91, 19.7], [3.91, 5.53, 21.66], [-1.96, 4.15, 21.66], [5.87, 8.3, 23.61], [3.91, 6.91, 23.61], [3.89, 5.53, 25.53], [-2.01, 4.2, 25.52], [5.86, 8.23, 27.35], [3.87, 6.92, 27.46], [3.88, 5.51, 29.36], [-1.93, 3.66, 29.49], [-1.95, 3.64, 6.75], [0.01, 0.52, 6.78], [3.87, 4.6, 45.09], [-3.19, 13.67, 43.75], [-1.73, 15.19, 42.44], [4.07, 4.67, 39.71], [-3.01, 13.73, 38.38], [-1.55, 15.24, 37.05], [4.24, 4.75, 34.29], [-2.82, 13.71, 33.18], [-1.4, 15.13, 31.78], [4.58, 8.12, 45.09], [5.34, 6.12, 43.75], [-1.02, 2.11, 42.44], [4.78, 8.18, 39.71], [5.53, 6.18, 38.38], [-0.84, 2.17, 37.05], [5.07, 8.2, 34.28], [5.71, 6.23, 32.86], [-0.68, 2.16, 31.28], [0.32, 3.6, 45.09], [1.07, 1.6, 43.75], [2.54, 3.12, 42.44], [0.51, 3.66, 39.71], [1.26, 1.66, 38.38], [2.72, 3.18, 37.05], [0.72, 3.66, 34.2], [1.4, 1.65, 32.91], [2.83, 3.15, 31.52], [1.74, 10.64, 45.09], [2.49, 8.64, 43.75], [3.96, 10.16, 42.44], [1.93, 10.7, 39.71], [2.68, 8.7, 38.38], [4.14, 10.22, 37.05], [2.07, 10.7, 34.72], [2.92, 8.8, 33.18], [4.3, 10.49, 31.98], [-2.53, 6.11, 45.09], [-1.77, 4.11, 43.75], [-0.31, 5.63, 42.44], [-2.33, 6.17, 39.71], [-1.58, 4.17, 38.38], [-0.12, 5.69, 37.05], [-2.11, 6.39, 34.5], [-1.35, 4.25, 33.0], [0.07, 5.8, 31.72], [1.03, 7.12, 45.09], [1.78, 5.12, 43.75], [3.25, 6.64, 42.44], [1.22, 7.18, 39.71], [1.97, 5.18, 38.38], [3.43, 6.7, 37.05], [1.46, 7.15, 34.34], [2.2, 5.2, 32.89], [3.65, 6.76, 31.52], [-1.1, 13.15, 45.09], [-0.35, 11.15, 43.75], [1.12, 12.67, 42.44], [-0.91, 13.21, 39.71], [-0.16, 11.21, 38.38], [1.3, 12.73, 37.05], [-0.68, 13.23, 34.61], [0.08, 11.28, 33.27], [1.55, 12.76, 31.93], [-5.37, 8.62, 45.09], [-4.62, 6.63, 43.75], [-3.15, 8.15, 42.44], [-5.18, 8.69, 39.71], [-4.43, 6.69, 38.38], [-2.97, 8.21, 37.05], [-4.97, 8.79, 34.58], [-4.26, 6.81, 33.36], [-2.62, 8.4, 31.47], [-1.81, 9.63, 45.09], [-1.06, 7.63, 43.75], [0.4, 9.15, 42.44], [-1.62, 9.69, 39.71], [-0.87, 7.69, 38.38], [0.59, 9.21, 37.05], [-1.41, 9.7, 34.45], [-0.65, 7.79, 33.03], [0.95, 9.31, 31.83], [7.43, 5.61, 45.09], [0.36, 14.67, 43.75], [-5.99, 10.66, 42.44], [7.62, 5.67, 39.71], [0.55, 14.73, 38.38], [-5.81, 10.72, 37.05], [-0.08, 0.26, 34.3], [0.74, 14.72, 33.23], [-5.62, 10.57, 31.86], [-4.66, 12.14, 45.09], [-3.91, 10.15, 43.75], [-2.44, 11.67, 42.44], [-4.46, 12.21, 39.71], [-3.72, 10.21, 38.38], [-2.26, 11.72, 37.05], [-4.27, 12.19, 34.42], [-3.48, 10.2, 33.12], [-2.0, 11.79, 31.89]], "relaxed_positions_A": [[-1.95, 8.28, 8.01], [0.01, 6.93, 7.99], [-3.9, 5.53, 9.93], [-1.95, 9.68, 9.93], [-1.95, 8.3, 11.88], [-3.91, 6.91, 11.88], [3.91, 11.06, 13.84], [-1.96, 9.68, 13.84], [-1.96, 8.3, 15.79], [-3.91, 6.91, 15.79], [-3.91, 11.06, 17.75], [-1.96, 9.68, 17.75], [-1.96, 8.3, 19.7], [-3.91, 6.91, 19.7], [3.91, 11.06, 21.66], [-1.96, 9.68, 21.66], [-1.96, 8.3, 23.61], [-3.91, 6.91, 23.61], [3.85, 11.09, 25.64], [-1.95, 9.64, 25.61], [-2.01, 8.29, 27.64], [-3.95, 6.88, 27.7], [3.93, 10.65, 29.46], [-2.02, 9.8, 29.5], [-1.95, 9.17, 6.75], [0.01, 6.05, 6.78], [-1.95, 13.81, 8.01], [0.01, 12.46, 7.99], [-3.9, 11.06, 9.93], [5.87, 4.15, 9.93], [-1.95, 13.83, 11.88], [-3.91, 12.44, 11.88], [-3.91, 11.06, 13.84], [-1.96, 15.21, 13.84], [-1.96, 13.83, 15.79], [-3.91, 12.44, 15.79], [3.91, 5.53, 17.75], [-1.96, 15.21, 17.75], [-1.96, 13.83, 19.7], [-3.91, 12.44, 19.7], [-3.91, 11.06, 21.66], [-1.96, 15.21, 21.66], [-1.96, 13.83, 23.61], [-3.91, 12.44, 23.61], [-3.89, 11.04, 25.54], [5.87, 4.19, 25.55], [-1.92, 13.88, 27.49], [-3.84, 12.48, 27.43], [-3.82, 11.41, 29.52], [5.93, 4.31, 29.39], [-1.95, 14.7, 6.75], [0.01, 11.58, 6.78], [1.96, 2.75, 8.01], [-3.9, 12.46, 7.99], [-7.81, 11.06, 9.93], [1.96, 4.15, 9.93], [1.96, 2.77, 11.88], [0.0, 1.38, 11.88], [0.0, 0.0, 13.84], [1.96, 4.15, 13.84], [1.96, 2.77, 15.79], [0.0, 1.38, 15.79], [0.0, 5.53, 17.75], [1.96, 4.15, 17.75], [1.96, 2.77, 19.7], [0.0, 1.38, 19.7], [0.0, 0.0, 21.66], [1.96, 4.15, 21.66], [1.96, 2.77, 23.61], [0.0, 1.38, 23.61], [-7.78, 11.0, 25.51], [1.94, 4.17, 25.54], [2.0, 2.71, 27.4], [0.01, 1.41, 27.34], [-0.06, 0.3, 29.41], [1.98, 4.01, 29.39], [1.96, 3.64, 6.75], [-3.9, 11.58, 6.78], [1.96, 8.28, 8.01], [3.92, 6.93, 7.99], [0.01, 5.53, 9.93], [1.96, 9.68, 9.93], [1.96, 8.3, 11.88], [0.0, 6.91, 11.88], [0.0, 5.53, 13.84], [1.96, 9.68, 13.84], [1.96, 8.3, 15.79], [0.0, 6.91, 15.79], [0.0, 11.06, 17.75], [1.96, 9.68, 17.75], [1.96, 8.3, 19.7], [0.0, 6.91, 19.7], [0.0, 5.53, 21.66], [1.96, 9.68, 21.66], [1.96, 8.3, 23.61], [0.0, 6.91, 23.61], [-0.03, 5.54, 25.58], [1.92, 9.66, 25.61], [1.87, 8.26, 27.6], [-0.08, 6.87, 27.59], [-0.11, 5.17, 29.3], [1.69, 9.81, 29.46], [1.96, 9.17, 6.75], [3.92, 6.05, 6.78], [1.96, 13.81, 8.01], [-3.9, 6.93, 7.99], [0.01, 11.06, 9.93], [-5.86, 9.68, 9.93], [-5.86, 8.3, 11.88], [0.0, 12.44, 11.88], [0.0, 11.06, 13.84], [-5.87, 9.68, 13.84], [1.96, 13.83, 15.79], [0.0, 12.44, 15.79], [0.0, 16.59, 17.75], [-5.87, 9.68, 17.75], [1.96, 13.83, 19.7], [0.0, 12.44, 19.7], [0.0, 11.06, 21.66], [-5.87, 9.68, 21.66], [1.96, 13.83, 23.61], [0.0, 12.44, 23.61], [-0.02, 11.06, 25.57], [-5.82, 9.63, 25.63], [-5.89, 8.32, 27.71], [-0.02, 12.48, 27.5], [-0.13, 11.32, 29.56], [-5.82, 10.13, 29.42], [-5.86, 9.17, 6.75], [-3.9, 6.05, 6.78], [5.87, 8.28, 8.01], [0.01, 1.4, 7.99], [3.92, 5.53, 9.93], [-1.95, 4.15, 9.93], [-1.95, 2.77, 11.88], [3.91, 6.91, 11.88], [3.91, 5.53, 13.84], [-1.96, 4.15, 13.84], [5.87, 8.3, 15.79], [3.91, 6.91, 15.79], [3.91, 11.06, 17.75], [-1.96, 4.15, 17.75], [5.87, 8.3, 19.7], [3.91, 6.91, 19.7], [3.91, 5.53, 21.66], [-1.96, 4.15, 21.66], [5.87, 8.3, 23.61], [3.91, 6.91, 23.61], [3.89, 5.53, 25.53], [-2.0, 4.19, 25.53], [5.86, 8.24, 27.36], [3.87, 6.93, 27.45], [3.87, 5.47, 29.31], [-1.97, 3.66, 29.52], [-1.95, 3.64, 6.75], [0.01, 0.52, 6.78], [3.93, 4.62, 45.13], [-3.14, 13.68, 43.8], [-1.67, 15.2, 42.48], [4.13, 4.68, 39.76], [-2.95, 13.74, 38.43], [-1.49, 15.26, 37.1], [4.25, 4.75, 34.22], [-2.79, 13.7, 33.2], [-1.38, 15.07, 31.71], [4.64, 8.14, 45.13], [5.39, 6.14, 43.8], [-0.96, 2.13, 42.48], [4.84, 8.2, 39.76], [5.58, 6.2, 38.43], [-0.78, 2.19, 37.1], [5.12, 8.16, 34.22], [5.73, 6.19, 32.78], [-0.6, 2.11, 31.28], [0.38, 3.61, 45.13], [1.13, 1.61, 43.8], [2.6, 3.14, 42.48], [0.57, 3.68, 39.76], [1.32, 1.68, 38.43], [2.78, 3.19, 37.1], [0.77, 3.62, 34.14], [1.45, 1.62, 32.87], [2.87, 3.12, 31.45], [1.8, 10.65, 45.13], [2.55, 8.65, 43.8], [4.02, 10.17, 42.48], [1.99, 10.71, 39.76], [2.74, 8.71, 38.43], [4.2, 10.23, 37.1], [2.09, 10.73, 34.77], [2.98, 8.82, 33.16], [4.35, 10.52, 32.01], [-2.47, 6.13, 45.13], [-1.72, 4.13, 43.8], [-0.25, 5.65, 42.48], [-2.27, 6.19, 39.76], [-1.53, 4.19, 38.43], [-0.07, 5.71, 37.1], [-2.04, 6.4, 34.53], [-1.32, 4.26, 33.01], [0.09, 5.8, 31.71], [1.09, 7.13, 45.13], [1.84, 5.13, 43.8], [3.31, 6.66, 42.48], [1.28, 7.2, 39.76], [2.03, 5.19, 38.43], [3.49, 6.71, 37.1], [1.53, 7.16, 34.29], [2.22, 5.18, 32.83], [3.66, 6.73, 31.42], [-1.05, 13.17, 45.13], [-0.29, 11.17, 43.8], [1.17, 12.69, 42.48], [-0.85, 13.23, 39.76], [-0.1, 11.23, 38.43], [1.36, 12.75, 37.1], [-0.63, 13.24, 34.64], [0.12, 11.29, 33.31], [1.62, 12.77, 32.02], [-5.31, 8.64, 45.13], [-4.56, 6.64, 43.8], [-3.09, 8.16, 42.48], [-5.12, 8.7, 39.76], [-4.37, 6.7, 38.43], [-2.91, 8.22, 37.1], [-4.89, 8.78, 34.64], [-4.22, 6.78, 33.47], [-2.55, 8.4, 31.42], [-1.76, 9.65, 45.13], [-1.0, 7.65, 43.8], [0.46, 9.17, 42.48], [-1.56, 9.71, 39.76], [-0.82, 7.71, 38.43], [0.64, 9.23, 37.1], [-1.37, 9.68, 34.43], [-0.59, 7.79, 33.0], [1.02, 9.33, 31.8], [7.49, 5.62, 45.13], [0.42, 14.69, 43.8], [-5.94, 10.68, 42.48], [7.68, 5.69, 39.76], [0.61, 14.75, 38.43], [-5.76, 10.74, 37.1], [-0.07, 0.26, 34.26], [0.83, 14.72, 33.31], [-5.58, 10.53, 31.84], [-4.6, 12.16, 45.13], [-3.85, 10.16, 43.8], [-2.38, 11.68, 42.48], [-4.41, 12.22, 39.76], [-3.66, 10.22, 38.43], [-2.2, 11.74, 37.1], [-4.26, 12.18, 34.41], [-3.44, 10.17, 33.12], [-1.94, 11.78, 31.93]], "largest_force_eV_per_A": 0.062}, "notes_on_the_results": {"warnings": ["Alone, the slab of SiGe has states deep in its gap, as a face that isn't fully reconstructed does. Its bare levels, the dipole and the work may therefore be far from a real surface's.", "The calculated cell of PtSe₂ differs in shape from its measured one by over 5%, so the fit and the strains may not be the real crystal's."]}, "run_times": ["structure search with the learned potential PET-MAD and D3 (255 atoms): 578 s on 16 vCPUs (AMD EPYC).", "r²SCAN+rVV10 potentials and edges of a bulk crystal in our DFT code (2 atoms): 3 s on 16 vCPUs (AMD EPYC).", "HSE06 band edges of a bulk crystal in our DFT code (2 atoms): 4 s on 16 vCPUs (AMD EPYC).", "r²SCAN+rVV10 relaxation of a slab in our DFT code, 3 runs (99 to 255 atoms): 83 to 1,170 s each on 16 vCPUs (AMD EPYC, Intel Xeon).", "r²SCAN+rVV10 single point of a slab in our DFT code (255 atoms): 423 s on 60 vCPUs (AMD EPYC).", "r²SCAN+rVV10 single point of a slab in our DFT code, 2 runs (99 to 156 atoms): 295 to 364 s each on 16 vCPUs (AMD EPYC, Intel Xeon)."]}